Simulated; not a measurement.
{"formula": "Ba6AsSe2Cl3", "space_group": "C2/m", "property": "electric field gradients and quadrupole couplings", "method": {"name": "r²SCAN+rVV10", "program": "dft", "known_error": "In our tests on 74 crystals, 83 quadrupole couplings of various elements lay typically 10% from the measured ones, and within 25% four times in five, though small ones can be far off."}, "notes": ["The gradients are for atoms at rest. Vzz is the tensor's principal value of largest size. A coupling is the size of eQVzz/h, for the isotope's tabulated quadrupole moment Q (Stone, IAEA, INDC(NDS)-0833, 2021). A site's number counts its element's sites in the structure's order."], "caution": "Some of these results are doubtful; see the notes after them.", "structure": {"cell": {"a": 8.022, "b": 13.917, "c": 7.797, "beta": 110.03}, "sites": [["Ba", "4i", 0.2484, 0, 0.7574], ["Ba", "8j", 0.2452, 0.1646, 0.2421], ["As", "2a", 0, 0, 0], ["Se", "4g", 0, 0.3335, 0], ["Cl", "2d", 0, 0.5, 0.5], ["Cl", "4h", 0, 0.1669, 0.5]], "relaxed_in": "r²SCAN+rVV10", "starting_structure": "a calculated one from the Alexandria database"}, "values": {"sites": {"Ba1": {"Vzz_1e21_V_per_m2": -3.63, "asymmetry": 0.88, "isotope": "137Ba", "quadrupole_coupling_size_MHz": 20.7, "highest_NQR_line_MHz": 11.6}, "Ba2": {"Vzz_1e21_V_per_m2": -3.57, "asymmetry": 0.92, "isotope": "137Ba", "quadrupole_coupling_size_MHz": 20.4, "highest_NQR_line_MHz": 11.5}, "As": {"Vzz_1e21_V_per_m2": 2.21, "asymmetry": 0.03, "isotope": "75As", "quadrupole_coupling_size_MHz": 16.6, "highest_NQR_line_MHz": 8.32}, "Se": {"Vzz_1e21_V_per_m2": 2.7, "asymmetry": 0.04}, "Cl1": {"Vzz_1e21_V_per_m2": -1.24, "asymmetry": 0.33, "Vzz_axis": "at 51° to its shortest bond (to Ba)", "isotope": "35Cl", "quadrupole_coupling_size_MHz": 2.45, "highest_NQR_line_MHz": 1.25}, "Cl2": {"Vzz_1e21_V_per_m2": -1.22, "asymmetry": 0.14, "Vzz_axis": "at 51° to its shortest bond (to Ba)", "isotope": "35Cl", "quadrupole_coupling_size_MHz": 2.41, "highest_NQR_line_MHz": 1.21}}}, "ground_state": {"method": "r²SCAN+rVV10", "program": "dft", "energy_above_hull_meV_per_atom": 4, "magnetic_order": "none"}, "notes_on_the_results": {"notes": ["By Löwdin's projections, Cl1's p orbital along the axis of Vzz holds 1.82 electrons, and the two across it 1.81 each on average; Cl2's p orbital along the axis of Vzz holds 1.82 electrons, and the two across it 1.81 each on average. These counts move charge from anions to cations, so they compare only between sites with like neighbours, and to about 0.03 electron. In our tests an imbalance of under 0.2 electron followed the gradient poorly.", "At Ba1, Ba2, As and Se, a coarser mesh of k-points may change the gradient by up to a quarter, or by 0.04 × 10²¹ V/m² where it is small.", "Where the asymmetry is near 1, Vzz's sign and axis say little."]}, "run_times": {"this_property": ["r²SCAN+rVV10 single point with electric field gradients, 2 runs (12 atoms): 13 s (252 k-points) and 40 s (8×8×8 k-mesh) on 16 vCPUs.", "r²SCAN+rVV10 single point (12 atoms, 252 k-points): 36 s on 16 vCPUs (Intel Xeon).", "Together these used 24 vCPU-minutes."]}}